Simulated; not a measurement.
{"formula": "SrAlGe", "space_group": "P6_3/mmc", "property": "relaxed structure and formation energy", "method": {"name": "r²SCAN", "program": "dft", "known_error": "On alloys and other crystals with few anions or none in our tests, it missed measured formation enthalpies by 0.05 eV per atom and volumes by 1.5% on average. Its competing phases and elements may have used any of our builds. Put on one zero, their energies agreed within 0.13 meV per atom in nine of ten, but about one magnetic run in fifty ended in another state."}, "notes": ["A learned potential took the relaxation's first steps, and DFT finished it. No distortion of lower symmetry was looked for, except any that an order of spins or orbitals brings, so the crystal may be unstable against one.", "The hull is built from a list of measured and predicted phases of these elements, in the same method. Most of those were relaxed by a learned potential and then loosely by DFT, which in a few left the potential's cell as it was.", "The states at the Fermi level are averaged over about 0.1 eV.", "A label such as Sr1 counts that element's sites, in the structure's order.", "The formation energy is relative to fcc Sr (ferromagnetic in r²SCAN, unlike the real metal; the moments lower that metal by about 8 meV per Sr atom), fcc Al and diamond Ge."], "caution": "Some of these results are doubtful; see the notes after them.", "values": {"formation_energy_eV_per_atom": -0.56, "energy_above_hull_meV_per_atom": 0, "cohesive_energy_eV_per_atom": 3.65, "band_gap_eV": 0.0, "states_at_fermi_level_per_eV_per_atom": 0.44, "unenhanced_sommerfeld_coefficient_mJ_per_K2_per_mol_of_atoms": 1.03, "density_g_per_cm3": 4.07, "volume_Å3_per_atom": 25.49, "magnetic_order": "none", "dimensions_of_bonding": 3, "is_polar": false, "nearest_neighbours_Å": {"Al–Ge": 2.51, "Sr–Al": 3.29, "Sr–Ge": 3.31}, "neighbours": {"Sr1": "6 Ge at 3.31 Å and 6 Al at 3.61 Å", "Sr2": "6 Al at 3.29 Å and 6 Ge at 3.59 Å", "Al": "3 Ge at 2.51 Å and 6 Sr (3 at 3.29 and 3 at 3.61 Å)", "Ge": "3 Al at 2.51 Å and 6 Sr (3 at 3.31 and 3 at 3.59 Å)"}, "lowest_mixture_of_other_formulas": [{"formula": "Sr3Al2Ge2", "space_group": "Immm", "share_of_atoms": 0.583, "formation_energy_eV_per_atom": -0.602, "structure_is_from": "the Materials Project"}, {"formula": "SrAl2Ge2", "space_group": "P-3m1", "share_of_atoms": 0.417, "formation_energy_eV_per_atom": -0.489, "structure_is_from": "the Materials Project"}], "energy_above_that_mixture_meV_per_atom": -5}, "measured": ["Measured on SrAlGe (P-6m2): band gap 0 eV (a metal, no gap)."], "structure": {"cell": {"a": 4.289, "c": 19.204}, "sites": [["Sr", "2a", 0, 0, 0], ["Sr", "2b", 0, 0, 0.25], ["Al", "4f", "1/3", "2/3", 0.137], ["Ge", "4f", "1/3", "2/3", 0.6146]], "relaxed_in": "r²SCAN", "before_relaxation": {"source": "a calculated one from the Alexandria database", "space_group": "P6_3/mmc", "cell": {"a": 4.31, "c": 19.27}, "sites": [["Sr", "2a", 0, 0, 0], ["Sr", "2b", 0, 0, 0.25], ["Al", "4f", "1/3", "2/3", 0.1375], ["Ge", "4f", "1/3", "2/3", 0.6143]]}}, "notes_on_the_results": {"notes": ["Another structure of this formula, one from the Materials Project in space group P-6m2, lies 3 meV per atom above the crystal, which counts as a tie, and has nearly the same volume.", "The relaxed crystal is itself among the listed phases, one built by analogy with a form of SrGaGe.", "No lower state came from starting with parallel or opposed spins."]}, "run_times": {"relaxation_and_ground_state": ["The learned potential PET-MAD, first guess at the structure, which DFT may not use (12 atoms): 16 s on 4 vCPUs (AMD EPYC).", "r²SCAN single point, 7 runs (12 atoms): from 9 s (128 k-points, light settings) to 28 s (128 k-points, spin-polarised, light settings) on 4 vCPUs (AMD EPYC), summing to 2.1 min.", "r²SCAN single point, 2 runs (24 atoms, 64 k-points, spin-polarised, light settings): 14 to 18 s each on 16 vCPUs (AMD EPYC).", "r²SCAN relaxation, 2 runs (12 atoms, 5 steps): 9 s (162 k-points) and 13 s (432 k-points) on 16 vCPUs (AMD EPYC).", "r²SCAN single point with band energies (12 atoms, 162 k-points, bands at 90 k-points): 9 s on 16 vCPUs (AMD EPYC).", "Together these used 26 vCPU-minutes."]}}